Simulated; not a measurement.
{"formula": "Ca3PdSb3", "space_group": "C2/m", "property": "electric field gradients and quadrupole couplings", "method": {"name": "r²SCAN+rVV10", "program": "our DFT code", "known_error": "In our tests on 74 crystals, 83 quadrupole couplings of various elements lay typically 10% from the measured ones, and within 25% four times in five, though small ones can be far off."}, "notes": ["The gradients are for atoms at rest. Vzz is the tensor's principal value of largest size. A coupling is the size of eQVzz/h, for the isotope's tabulated quadrupole moment Q (Stone, IAEA, INDC(NDS)-0833, 2021). A site's number counts its element's sites in the structure's order.", "Spin–orbit coupling is left out, which can move the gradients at and beside Sb. In our tests it moved some heavy elements' by next to nothing, and Bi's in Bi₂Se₃ by over half.", "The gradient at Pd is what is left of large parts that cancel. In our repeats of gradients over 0.3 × 10²¹ V/m² that passed our other checks, our DFT code's and VASP's sizes differed by over a quarter at 3 of 36 sites of Pd and 12 of 55 of Pt."], "caution": "Some of these results are doubtful; see the notes after them.", "values": {"sites": {"Ca1": {"Vzz_1e21_V_per_m2": -1.09, "asymmetry": 0.79, "isotope": "43Ca", "quadrupole_coupling_size_MHz": 1.07, "highest_NQR_line_MHz": 0.214}, "Ca2": {"Vzz_1e21_V_per_m2": -0.53, "asymmetry": 0.88, "isotope": "43Ca", "quadrupole_coupling_size_MHz": 0.522, "highest_NQR_line_MHz": 0.103}, "Ca3": {"Vzz_1e21_V_per_m2": -1.22, "asymmetry": 0.84, "isotope": "43Ca", "quadrupole_coupling_size_MHz": 1.2, "highest_NQR_line_MHz": 0.238}, "Pd": {"Vzz_1e21_V_per_m2": 2.95, "asymmetry": 0.41, "isotope": "105Pd", "quadrupole_coupling_size_MHz": 47.0, "highest_NQR_line_MHz": 13.7}, "Sb1": {"Vzz_1e21_V_per_m2": 39.4, "asymmetry": 0.01, "Vzz_axis": "towards a neighbouring Sb", "isotope": "121Sb", "quadrupole_coupling_size_MHz": 517, "highest_NQR_line_MHz": 155}, "Sb2": {"Vzz_1e21_V_per_m2": 22.3, "asymmetry": 0.14, "Vzz_axis": "at 60° to its shortest bond (to Pd)", "isotope": "121Sb", "quadrupole_coupling_size_MHz": 293, "highest_NQR_line_MHz": 87.6}, "Sb3": {"Vzz_1e21_V_per_m2": 32.6, "asymmetry": 0.47, "Vzz_axis": "towards a neighbouring Sb", "isotope": "121Sb", "quadrupole_coupling_size_MHz": 429, "highest_NQR_line_MHz": 124}}}, "structure": {"cell": {"a": 11.522, "b": 4.537, "c": 14.843, "beta": 106.55}, "sites": [["Ca", "4i", 0.0438, 0, 0.3898], ["Ca", "4i", 0.0707, 0, 0.9148], ["Ca", "4i", 0.2569, 0, 0.2309], ["Pd", "4i", 0.2609, 0, 0.602], ["Sb", "4i", 0.3421, 0, 0.9204], ["Sb", "4i", 0.3629, 0, 0.4498], ["Sb", "4i", 0.4531, 0, 0.759]], "relaxed_in": "r²SCAN+rVV10", "starting_structure": "a calculated one from the Alexandria database"}, "ground_state": {"method": "r²SCAN+rVV10", "program": "our DFT code", "energy_above_hull_meV_per_atom": 66, "magnetic_order": "none"}, "notes_on_the_results": {"notes": ["By Löwdin's projections, Sb1's p orbital along the axis of Vzz holds 1.02 electrons, and the two across it 1.45 each on average; Sb2's p orbital along the axis of Vzz holds 1.07 electrons, and the two across it 1.34 each on average; Sb3's p orbital along the axis of Vzz holds 1.05 electrons, and the two across it 1.42 each on average. These counts move charge from anions to cations, so they compare only between sites with like neighbours, and to about 0.03 electron. In our tests such counts followed large changes of a gradient, but not always those of about 10%.", "At Ca1, Ca2, Ca3 and Pd, a coarser mesh of k-points may change the gradient by up to a quarter, or by 0.04 × 10²¹ V/m² where it is small.", "Where the asymmetry is near 1, Vzz's sign and axis say little."]}, "run_times": {"this_property": ["Our DFT code, r²SCAN+rVV10 single point with electric field gradients, 2 runs (14 atoms): 21 s (288 k-points) and 40 s (540 k-points) on 16 vCPUs.", "Our DFT code, r²SCAN+rVV10 single point (14 atoms, 288 k-points): 34 s on 16 vCPUs (AMD EPYC).", "Together these used 25 vCPU-minutes."]}}